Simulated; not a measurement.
{"formula": "CrRhAsO6", "space_group": "P-31c", "property": "orbital make-up of the electronic states", "method": {"name": "r²SCAN+U (U = 1 eV on Cr), with Löwdin's projections of the states", "program": "our DFT code", "known_error": "In our tests on eleven compounds of Cr to Ni, VASP's U, which acts on other orbitals than our DFT code's, gave the d states 1 to 9 points more of the valence edge, in one made the lowest empty state another band's, and moved the d states' centre up by up to 0.4 eV and the anion's p down by up to 0.6 in the five where those were compared, while another choice of orbitals often changes a share by 10 to 60% of itself."}, "notes": ["Our DFT code projects the states on free atoms' orbitals, made orthogonal by Löwdin's method, and our own script averages over energy, so counts and shares are approximate.", "A shell's centre is the mean energy of the middle 80% of its filled states, over all its element's atoms, and its marks are the means around their 10% and 90% points. Its count includes its share of the bonds, so a formally empty shell has one too.", "What a shell has below the lowest energy that is counted, as in the 2s bands of N, O and F, is left out, so its count can be short.", "Energies are from the Fermi level, and states are counted down to −12 eV, or −17 for As 4s. A shell may have gaps between its marks, so its centre is a mean and needn't be a level. Weight in a distant band can pull a mark far out, and the centre too.", "The U lowers the filled states of the shell that it acts on and raises the empty ones, so these figures depend on its size.", "Densities of states are of both spins, and are converged to about 5%, except beside narrow peaks and in dips. Those at the Fermi level are averaged over about 0.1 eV, so beside a steep edge they take in its tail.", "The rest of the states lies in shells that aren't named, such as most elements' outer s, or in no orbital, as between the atoms. Most metals' empty p shells aren't projected on, so their neighbours' counts and shares take in part of that weight.", "The remaining notes are on the crystal's structure and ground state.", "r²SCAN+U can choose the wrong magnetic order, or give one to a crystal that really has none."], "caution": "The crystal's structure or ground state is in some doubt; see the notes after the results.", "structure": {"cell": {"a": 4.883, "c": 8.396}, "sites": [["Cr", "2c", "1/3", "2/3", 0.25], ["Rh", "2b", 0, 0, 0], ["As", "2d", "2/3", "1/3", 0.25], ["O", "12i", 0.0148, 0.3563, 0.6306]], "relaxed_in": "r²SCAN+U (U = 1 eV on Cr)", "starting_structure": "a calculated one from the Alexandria database"}, "values": {"filled_shells": {"Cr 3d": {"electrons_per_atom": 4.0, "centre_eV": -2.85, "lower_mark_eV": -6.4, "upper_mark_eV": -0.5}, "Rh 4d": {"electrons_per_atom": 7.1, "centre_eV": -2.92, "lower_mark_eV": -6.7, "upper_mark_eV": -0.6}, "As 4s": {"electrons_per_atom": 0.7, "centre_eV": -10.42, "lower_mark_eV": -11.0, "upper_mark_eV": -4.6}, "As 4p": {"electrons_per_atom": 1.1, "centre_eV": -6.93, "lower_mark_eV": -7.9, "upper_mark_eV": -3.7}, "O 2p": {"electrons_per_atom": 4.9, "centre_eV": -4.26, "lower_mark_eV": -7.5, "upper_mark_eV": -1.5}}, "states_at_the_fermi_level_per_eV_per_atom": 0.39, "mean_states_per_eV_per_atom_in_ranges_from_the_fermi_level": {"−1.5 to 0 eV": 0.56, "−0.3 to 0 eV": 0.44, "0 to 0.3 eV": 0.35, "0 to 1.5 eV": 0.097}, "shares_at_the_fermi_level_percent": {"O 2p": 50, "Rh 4d": 28, "Cr 3d": 19, "As 4p": 1, "the rest": 2}, "states_at_the_fermi_level_per_eV_per_atom_of_its_element": {"Cr 3d": 0.67, "Rh 4d": 0.99, "As 4s": 0.01, "As 4p": 0.02, "O 2p": 0.29}}, "ground_state": {"method": "r²SCAN+U", "program": "our DFT code", "energy_above_hull_meV_per_atom": 91, "magnetic_order": "ferromagnetic"}, "notes_on_the_results": {"notes": ["Within 1.5 eV of the Fermi level the density of states, per eV and atom and averaged over about 0.1 eV, is highest (0.78) at −1.20 eV. It stays above half of that from −1.53 to +0.13 eV, which reaches beyond those 1.5 eV. Unaveraged, it is under 0.002, as in a gap or a very light band, from about +0.42 to +1.32 eV.", "The remaining notes are on the crystal's structure and ground state.", "The Cr ions lie on a symmetry axis and, by a rough count from the net moment, may have their d level partly filled. Uniform strains that split it led to no clearly lower state, but no run started from a Jahn–Teller distortion that alternates from ion to ion. So r²SCAN+U could have missed a gap that needs such a distortion, or an order of the orbitals or charges.", "The electrons with a U may settle in several states, and this is the lowest that a search found in this cell.", "The crystal comes out as a metal with its U, which suits insulators: a U favours moments, and an order of charges or orbitals that would open a gap can be missed."]}, "run_times": {"this_property": ["Our DFT code, r²SCAN+U single point with density of states (18 atoms, 405 k-points, 2,048-point k-mesh for the density of states, spin-polarised): 30 s on 16 vCPUs (AMD EPYC)."]}}